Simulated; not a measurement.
{"formula": "Pu2H2I3Br", "space_group": "P3m1", "property": "effective masses", "method": {"name": "r²SCAN+rVV10 without spin–orbit coupling or phonons, as the bare bands' conductivity masses, averaged over each edge's carriers at 300 K", "program": "The DFT code and BoltzTraP2 26.3.1"}, "notes": ["A carrier's mass is the harmonic mean over directions.", "The distance to the next band is the least at one k-point, among the states within 0.1 eV of the edge.", "The masses are averaged over magnetic domains.", "The moments are held in their order, which a real crystal may have lost at 300 K. Another order, even of nearly the same energy, can halve or double a heavy mass.", "Values are capped at 50 mₑ. A heavier mass is only rough, and the interpolation's noise can make it far too light.", "In reality an actinide's 5f bands are much changed by spin–orbit coupling and by correlation, which are left out, so the figures for any edge that is made of them are only a rough guide.", "The remaining notes are on the crystal's structure and ground state.", "A partly filled 5f shell has several states in r²SCAN, and a calculation can end in one that is up to 0.1 eV per atom above the lowest, with another gap and another ranking of the magnetic orders.", "r²SCAN puts the filled 5f levels of plutonium too high and the empty ones too low, so the real gap may be much wider than r²SCAN's, as it was by 1.5 to 2 eV in our tests of three dioxides.", "With spin–orbit coupling a gap in r²SCAN+rVV10 is usually too narrow, so it needn't be nearer the real one than the gap without.", "r²SCAN+rVV10 can choose the wrong magnetic order, or give one to a crystal that really has none."], "caution": "Some of these results are doubtful; see the notes after them.", "values": {"electron_mass_mₑ": 18, "electron_masses_by_direction_mₑ": {"in the ab plane": 12, "along c": "over 50"}, "electron_density_of_states_mass_mₑ": 9.6, "effective_density_of_conduction_states_at_300_K_per_cm3": 7.4e+20, "distance_to_the_next_conduction_band_of_its_spin_eV": 0.01, "hole_mass_mₑ": "over 50", "hole_masses_by_direction_mₑ": {"in the ab plane": "over 50", "along c": "over 50"}, "hole_density_of_states_mass_mₑ": 27, "effective_density_of_valence_states_at_300_K_per_cm3": 3.5e+21, "distance_to_the_next_valence_band_of_its_spin_eV": 0.01}, "structure": {"cell": {"a": 4.038, "c": 15.087}, "sites": [["Pu", "1a", 0, 0, 0], ["Pu", "1a", 0, 0, 0.4845], ["H", "1b", "1/3", "2/3", 0.487], ["H", "1c", "2/3", "1/3", 0.9999], ["I", "1b", "1/3", "2/3", 0.1431], ["I", "1b", "1/3", "2/3", 0.8568], ["I", "1c", "2/3", "1/3", 0.6283], ["Br", "1c", "2/3", "1/3", 0.3593]], "relaxed_in": "r²SCAN+rVV10", "starting_structure": "a calculated one from the Open Quantum Materials Database"}, "ground_state": {"method": "r²SCAN+rVV10", "program": "dft", "energy_above_hull_meV_per_atom": 2, "magnetic_order": "antiferromagnetic"}, "notes_on_the_results": {"notes": ["Electrons: 11.8 mₑ in the ab plane and 1700 along c, with a harmonic mean of 17.6. Their density-of-states mass, with all bands and valleys, is 9.56 mₑ. At the edge's own wavevector, the next band of its spin lies 0.21 eV higher. Among the states within 0.1 eV of the edge, that vertical distance falls to about 0.01 eV.", "Holes: 110 mₑ in the ab plane and 620 along c, with a harmonic mean of 160. Their density-of-states mass, with all bands and valleys, is 26.9 mₑ. At the edge's own wavevector, the next band of its spin lies 0.04 eV lower. Among the states within 0.1 eV of the edge, that vertical distance falls to about 0.01 eV.", "The gap of these bands, 0.61 eV, is well under HSE06's, 2.76, so their edges may be other states than the real ones, or have other shapes.", "The magnetic cell is twice as large as the crystal's primitive cell. That folds the bands, so the next band can be the same one, brought from another wavevector.", "The remaining notes are on the crystal's structure and ground state.", "The ground state's moments on plutonium are the spins alone, without the orbital moments that spin–orbit coupling brings. The real moments on plutonium, and their order, may be quite different, or they may vanish.", "In its magnetic order, a distortion shifts atoms by up to 0.02 Å, which is averaged out in the structure that is given."], "on_the_method": {"known_error": "We have no test on magnets or on bands as narrow as its electrons' and holes', whose masses depend strongly on the functional, and whose real carriers often hop as small polarons."}}, "run_times": {"this_property": ["r²SCAN+rVV10 single point with band energies, 5 runs (16 atoms, 144 k-points, spin-polarised): from 5.2 min to 8.3 min (both of those: bands at 320 k-points) on 16 vCPUs, summing to 33 min.", "BoltzTraP2, band interpolation and Boltzmann transport (16 atoms, 18 bands, 107 irreducible k-points): 5 s on 4 vCPUs (Intel Xeon).", "Together these used 8.8 vCPU-hours."]}}